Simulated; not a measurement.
{"series": "Responses to fields and strains: AlN with 8 X on cation sites and 8 Zr on cation sites, in a cell of 48 formula units, as a film at +3% strain", "what_changes": "the element X", "about": "These values are gathered from the members' own records, and the series may have further members that aren't given here. A pair of members is compared in the methods that have both. The methods disagree on it if two put it in opposite orders, each by more than any stated margin, and it's otherwise too close to tell if one is within that margin. Signs are counted likewise. A percentage is null where the mean size is within the margin. Agreement between methods doesn't show that they're right.", "quantities": [{"quantity": "the wurtzite phase's static permittivity along c", "methods_and_checks": ["DFT, for one domain at 0 K, from structures that the learned potential PET-MAD proposed. Each functional has its own relaxations. Against measurements, the static permittivity of stress-free cells in r²SCAN+rVV10 had errors of −35 to +15% (9 values) in AlN and its alloys."], "members": [{"member": "Mg", "r²SCAN+rVV10": 15.3, "r²SCAN": 15.18, "PBEsol": 16.97, "LDA": 16.73}, {"member": "Ca", "r²SCAN+rVV10": 14.3, "r²SCAN": 14.36, "PBEsol": 15.59, "LDA": 15.4}, {"member": "Zn", "r²SCAN+rVV10": 15.68, "r²SCAN": 15.71, "PBEsol": 17.16, "LDA": 16.68}], "agreement": {"margin": 0.05, "all methods": {"on_each_member's_sign": {"agree": 3, "disagree": 0}, "on_each_pair's_order": {"agree": 2, "disagree": 0, "too_close_to_tell": 1}}, "r²SCAN against r²SCAN+rVV10": {"on_each_member's_sign": {"agree": 3, "disagree": 0}, "on_each_pair's_order": {"agree": 3, "disagree": 0}, "mean_difference": -0.01, "mean_absolute_difference_as_percent_of_the_mean_size": 0.5, "mean_absolute_difference_in_changes_between_members_as_percent_of_their_mean_size": 13.0}, "PBEsol against r²SCAN+rVV10": {"on_each_member's_sign": {"agree": 3, "disagree": 0}, "on_each_pair's_order": {"agree": 3, "disagree": 0}, "mean_difference": 1.48, "mean_absolute_difference_as_percent_of_the_mean_size": 9.8, "mean_absolute_difference_in_changes_between_members_as_percent_of_their_mean_size": 27.5}, "LDA against r²SCAN+rVV10": {"on_each_member's_sign": {"agree": 3, "disagree": 0}, "on_each_pair's_order": {"agree": 2, "disagree": 0, "too_close_to_tell": 1}, "mean_difference": 1.18, "mean_absolute_difference_as_percent_of_the_mean_size": 7.8, "mean_absolute_difference_in_changes_between_members_as_percent_of_their_mean_size": 31.2}}}, {"quantity": "the wurtzite phase's e33, in C/m²", "methods_and_checks": ["DFT, for one domain at 0 K, from structures that the learned potential PET-MAD proposed. Each functional has its own relaxations. Against measurements, the constants e of stress-free cells in r²SCAN+rVV10 had errors of −13 to +24% (14 values) in AlN and its alloys."], "members": [{"member": "Mg", "r²SCAN+rVV10": 3.41, "r²SCAN": 3.31, "PBEsol": 3.7, "LDA": 3.82}, {"member": "Ca", "r²SCAN+rVV10": 2.55, "r²SCAN": 2.42, "PBEsol": 2.8, "LDA": 3.0}, {"member": "Zn", "r²SCAN+rVV10": 2.92, "r²SCAN": 2.85, "PBEsol": 3.14, "LDA": 3.2}], "agreement": {"margin": 0.015, "all methods": {"on_each_member's_sign": {"agree": 3, "disagree": 0}, "on_each_pair's_order": {"agree": 3, "disagree": 0}}, "r²SCAN against r²SCAN+rVV10": {"on_each_member's_sign": {"agree": 3, "disagree": 0}, "on_each_pair's_order": {"agree": 3, "disagree": 0}, "mean_difference": -0.1, "mean_absolute_difference_as_percent_of_the_mean_size": 3.4, "mean_absolute_difference_in_changes_between_members_as_percent_of_their_mean_size": 7.0}, "PBEsol against r²SCAN+rVV10": {"on_each_member's_sign": {"agree": 3, "disagree": 0}, "on_each_pair's_order": {"agree": 3, "disagree": 0}, "mean_difference": 0.253, "mean_absolute_difference_as_percent_of_the_mean_size": 8.6, "mean_absolute_difference_in_changes_between_members_as_percent_of_their_mean_size": 8.1}, "LDA against r²SCAN+rVV10": {"on_each_member's_sign": {"agree": 3, "disagree": 0}, "on_each_pair's_order": {"agree": 3, "disagree": 0}, "mean_difference": 0.38, "mean_absolute_difference_as_percent_of_the_mean_size": 12.8, "mean_absolute_difference_in_changes_between_members_as_percent_of_their_mean_size": 19.8}}}, {"quantity": "the wurtzite phase's d33 with its plane clamped, in pm/V", "methods_and_checks": ["DFT, for one domain at 0 K, from structures that the learned potential PET-MAD proposed. Each functional has its own relaxations. Against measurements, the constants d of stress-free cells in r²SCAN+rVV10 had errors of −22 to +28% (9 values) in AlN and its alloys."], "members": [{"member": "Mg", "r²SCAN+rVV10": 21.3, "r²SCAN": 20.37, "PBEsol": 27.58, "LDA": 27.63}, {"member": "Ca", "r²SCAN+rVV10": 14.88, "r²SCAN": 14.0, "PBEsol": 18.9, "LDA": 19.74}, {"member": "Zn", "r²SCAN+rVV10": 14.26, "r²SCAN": 13.89, "PBEsol": 17.14, "LDA": 16.46}], "agreement": {"margin": 0.05, "all methods": {"on_each_member's_sign": {"agree": 3, "disagree": 0}, "on_each_pair's_order": {"agree": 3, "disagree": 0}}, "r²SCAN against r²SCAN+rVV10": {"on_each_member's_sign": {"agree": 3, "disagree": 0}, "on_each_pair's_order": {"agree": 3, "disagree": 0}, "mean_difference": -0.727, "mean_absolute_difference_as_percent_of_the_mean_size": 4.3, "mean_absolute_difference_in_changes_between_members_as_percent_of_their_mean_size": 8.0}, "PBEsol against r²SCAN+rVV10": {"on_each_member's_sign": {"agree": 3, "disagree": 0}, "on_each_pair's_order": {"agree": 3, "disagree": 0}, "mean_difference": 4.39, "mean_absolute_difference_as_percent_of_the_mean_size": 26.1, "mean_absolute_difference_in_changes_between_members_as_percent_of_their_mean_size": 48.3}, "LDA against r²SCAN+rVV10": {"on_each_member's_sign": {"agree": 3, "disagree": 0}, "on_each_pair's_order": {"agree": 3, "disagree": 0}, "mean_difference": 4.46, "mean_absolute_difference_as_percent_of_the_mean_size": 26.5, "mean_absolute_difference_in_changes_between_members_as_percent_of_their_mean_size": 58.7}}}, {"quantity": "the wurtzite phase's thickness coupling kt², in %", "methods_and_checks": ["DFT, for one domain at 0 K, from structures that the learned potential PET-MAD proposed. Each functional has its own relaxations. Against measurements, the coupling of stress-free cells in r²SCAN+rVV10 had errors of −4 to +94% (7 values) in AlN and its alloys."], "members": [{"member": "Mg", "r²SCAN+rVV10": 34.9, "r²SCAN": 33.4, "PBEsol": 40.4, "LDA": 41.6}, {"member": "Ca", "r²SCAN+rVV10": 23.1, "r²SCAN": 21.0, "PBEsol": 27.7, "LDA": 30.3}, {"member": "Zn", "r²SCAN+rVV10": 23.1, "r²SCAN": 22.1, "PBEsol": 26.1, "LDA": 26.3}], "agreement": {"margin": 0.15, "all methods": {"on_each_member's_sign": {"agree": 3, "disagree": 0}, "on_each_pair's_order": {"agree": 2, "disagree": 1}}, "r²SCAN against r²SCAN+rVV10": {"on_each_member's_sign": {"agree": 3, "disagree": 0}, "on_each_pair's_order": {"agree": 2, "disagree": 0, "too_close_to_tell": 1}, "mean_difference": -1.53, "mean_absolute_difference_as_percent_of_the_mean_size": 5.7, "mean_absolute_difference_in_changes_between_members_as_percent_of_their_mean_size": 9.3}, "PBEsol against r²SCAN+rVV10": {"on_each_member's_sign": {"agree": 3, "disagree": 0}, "on_each_pair's_order": {"agree": 2, "disagree": 0, "too_close_to_tell": 1}, "mean_difference": 4.37, "mean_absolute_difference_as_percent_of_the_mean_size": 16.2, "mean_absolute_difference_in_changes_between_members_as_percent_of_their_mean_size": 21.2}, "LDA against r²SCAN+rVV10": {"on_each_member's_sign": {"agree": 3, "disagree": 0}, "on_each_pair's_order": {"agree": 2, "disagree": 0, "too_close_to_tell": 1}, "mean_difference": 5.7, "mean_absolute_difference_as_percent_of_the_mean_size": 21.1, "mean_absolute_difference_in_changes_between_members_as_percent_of_their_mean_size": 33.9}}}, {"quantity": "the wurtzite phase's C33, in GPa", "methods_and_checks": ["DFT, for one domain at 0 K, from structures that the learned potential PET-MAD proposed. Each functional has its own relaxations. Against measurements, the stiffness of stress-free cells in r²SCAN+rVV10 had errors of −16 to +14% (19 values) in AlN and its alloys."], "members": [{"member": "Mg", "r²SCAN+rVV10": 160.0, "r²SCAN": 162.0, "PBEsol": 134.0, "LDA": 138.0}, {"member": "Ca", "r²SCAN+rVV10": 171.0, "r²SCAN": 173.0, "PBEsol": 148.0, "LDA": 152.0}, {"member": "Zn", "r²SCAN+rVV10": 205.0, "r²SCAN": 205.0, "PBEsol": 183.0, "LDA": 194.0}], "agreement": {"margin": 1.5, "all methods": {"on_each_member's_sign": {"agree": 3, "disagree": 0}, "on_each_pair's_order": {"agree": 3, "disagree": 0}}, "r²SCAN against r²SCAN+rVV10": {"on_each_member's_sign": {"agree": 3, "disagree": 0}, "on_each_pair's_order": {"agree": 3, "disagree": 0}, "mean_difference": 1.33, "mean_absolute_difference_as_percent_of_the_mean_size": 0.7, "mean_absolute_difference_in_changes_between_members_as_percent_of_their_mean_size": 4.4}, "PBEsol against r²SCAN+rVV10": {"on_each_member's_sign": {"agree": 3, "disagree": 0}, "on_each_pair's_order": {"agree": 3, "disagree": 0}, "mean_difference": -23.7, "mean_absolute_difference_as_percent_of_the_mean_size": 13.2, "mean_absolute_difference_in_changes_between_members_as_percent_of_their_mean_size": 8.9}, "LDA against r²SCAN+rVV10": {"on_each_member's_sign": {"agree": 3, "disagree": 0}, "on_each_pair's_order": {"agree": 3, "disagree": 0}, "mean_difference": -17.3, "mean_absolute_difference_as_percent_of_the_mean_size": 9.7, "mean_absolute_difference_in_changes_between_members_as_percent_of_their_mean_size": 24.4}}}]}